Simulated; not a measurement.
{"formula": "BaLaAuTe3", "space_group": "Cmcm", "property": "surface energy and band edges", "of": {"face": "(1 3 0)", "termination": "Au, with BaTe at 0.50 Å beneath it as cut"}, "method": {"name": "r²SCAN+rVV10 on a slab, with HSE06 for the band edges that are marked so", "program": "dft", "known_error": "In our tests on ten faces, ionisation energies were on average 0.4 eV off in HSE06 and 0.8 in r²SCAN, and up to 1.1 and 1.7 too low (MgO), and seven faces' affinities 0.3 and 0.4 eV off on average, and up to 0.9 and 1.2; the surface energy is untested."}, "notes": ["The cut breaks 5.0 Ba–Te (3.47 to 3.53 Å), 3.3 La–Te (3.23 Å) and 1.7 Au–Te (2.85 Å) bonds per nm², besides 3.3 La–Au (3.75 Å) contacts, for the two new faces together.", "The slab is bare and stoichiometric. A learned potential (PET-OMat) chose its cut and starting positions, from which r²SCAN+rVV10 relaxed it, with its middle held. A reconstruction may have been missed.", "The remaining notes are on the crystal's structure and ground state.", "Without spin–orbit coupling, a narrow gap in r²SCAN+rVV10 of a compound of Sb, Te, Hg or Tl can be too wide as well as too narrow.", "With spin–orbit coupling a gap in r²SCAN+rVV10 is usually too narrow, so it needn't be nearer the real one than the gap without."], "values": {"surface_energy_J_per_m2": 0.47, "ionisation_energy_eV": 4.15, "electron_affinity_eV": 3.04, "ionisation_energy_hse06_eV": 4.31, "electron_affinity_hse06_eV": 2.93, "gap_at_face_eV": 1.11, "tensile_surface_stress_averaged_over_directions_N_per_m": 0.5, "outer_atoms_move_out_from_slab_middle_A": {"Au": -0.62}}, "structure": {"cell": {"a": 4.558, "b": 15.025, "c": 11.762}, "sites": [["Ba", "4c", 0, 0.2461, 0.25], ["La", "4a", 0, 0, 0], ["Au", "4c", 0, 0.5333, 0.25], ["Te", "4c", 0, 0.92, 0.25], ["Te", "8f", 0, 0.3553, 0.5614]], "relaxed_in": "r²SCAN+rVV10", "starting_structure": "a calculated one from the Alexandria database", "slab": {"atoms": 72, "thickness_A": 20.2, "surface_cell": {"a": 10.16, "b": 11.76, "gamma": 90.0}}}, "ground_state": {"method": "r²SCAN+rVV10", "program": "dft", "energy_above_hull_meV_per_atom": 0, "magnetic_order": "none"}, "notes_on_the_results": {"notes": ["The values leave out spin–orbit coupling, which takes the crystal's gap from 1.11 to 0.96 eV, and can move both band edges."]}, "run_times": {"this_property": ["The learned potential PET-OMat, first guess at the structure, which DFT may not use (12 atoms): 7 s on 4 vCPUs (AMD EPYC).", "The learned potential PET-OMat, screening and relaxations of candidate slabs, 3 runs (at most 128 atoms): from 29 s (1 face) to 4.0 min (14 faces) on 16 vCPUs (Intel Xeon), summing to 5.2 min.", "r²SCAN+rVV10 relaxation in a fixed cell, 6 runs (cell with vacuum): from 27 s (24 atoms, 8 k-points, 5 steps) to 97 s (72 atoms, 4 k-points, 6 steps) on 16 vCPUs (AMD EPYC), summing to 5.1 min.", "r²SCAN+rVV10 single point, 9 runs: from 12 s (24 atoms, 30 k-points) to 59 s (48 atoms, 14 k-points, cell with vacuum) on 16 vCPUs (AMD EPYC), summing to 4.3 min.", "r²SCAN+rVV10 single point, 4 runs: from 19 s (12 atoms, 32 k-points) to 53 s (24 atoms, 8 k-points, cell with vacuum) on 4 vCPUs (AMD EPYC), summing to 2.5 min.", "r²SCAN+rVV10 single point with band energies, 3 runs (cell with vacuum): from 68 s (36 atoms, 21 k-points, bands at 18 k-points) to 2.3 min (72 atoms, 4 k-points, bands at 12 k-points) on 16 vCPUs (AMD EPYC), summing to 5.6 min.", "r²SCAN+rVV10 single point with band energies, 2 runs (12 atoms, bands at 1 k-point): 14 s (24 k-points) and 15 s (48 k-points) on 4 vCPUs (AMD EPYC).", "HSE06 single point with band energies (12 atoms, 48 k-points, bands at 2 k-points): 25 s on 32 vCPUs (AMD EPYC).", "HSE06 single point, 3 runs (cell with vacuum): from 78 s (24 atoms, 8 k-points) to 3.3 min (48 atoms, 4 k-points) on 16 vCPUs (AMD EPYC), summing to 7.0 min.", "Together these used 7.7 vCPU-hours.", "These runs were for 3 cuts of its faces together."]}}